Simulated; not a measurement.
{"series": "Li in silicides, on a metal's site", "what_changes": "the host", "about": "These values are gathered from the members' own records, and the series may have further members that aren't given here. A pair of members is compared in the methods that have both. The methods disagree on it if two put it in opposite orders, each by more than any stated margin, and it's otherwise too close to tell if one is within that margin. Signs are counted likewise. A percentage is null where the mean size is within the margin. Agreement between methods doesn't show that they're right.", "quantities": [{"quantity": "the solution energy from the guest's element, with the replaced atom going to its own pure element, in eV", "methods_and_checks": [{"for": ["C49 TiSi₂ (Ti site)", "TiSi (Ti site)", "TiSi₂ (Ti site)", "Ti₅Si₃ (Ti site)", "CoSi₂ (Co site)", "NiSi (Ni site)", "NiSi₂ (Ni site)", "Ni₂Si (Ni site)", "Ni₃Si (Ni site)", "ZrSi₂ (Zr site)", "NbSi₂ (Nb site)", "MoSi₂ (Mo site)", "Mo₃Si (Mo site)", "CsCl-type RuSi (Ru site)", "RhSi (Rh site)", "Pd₂Si (Pd site)", "TaSi₂ (Ta site)", "WSi₂ (W site)", "IrSi (Ir site)"], "about": "Calculated in the DFT code at 0 K, at r²SCAN's structures, which began from a learned potential's search. The other methods are single points. These solution energies haven't been checked against measurements."}, {"for": ["VSi₂ (V site)", "CoSi (Co site)"], "about": "The other methods are single points. These solution energies haven't been checked against measurements."}], "members": [{"member": "C49 TiSi₂ (Ti site)", "r²SCAN": 2.27, "PBEsol": 2.27, "RPBE": 2.02, "optB86b-vdW": 2.12}, {"member": "TiSi (Ti site)", "r²SCAN": 2.13, "PBEsol": 2.13, "RPBE": 1.92, "optB86b-vdW": 2.0}, {"member": "TiSi₂ (Ti site)", "r²SCAN": 2.83, "PBEsol": 2.77, "RPBE": 2.58, "optB86b-vdW": 2.63}, {"member": "Ti₅Si₃ (Ti site)", "r²SCAN": 1.54, "PBEsol": 1.56, "RPBE": 1.41, "optB86b-vdW": 1.46}, {"member": "VSi₂ (V site)"}, {"member": "CoSi (Co site)"}, {"member": "CoSi₂ (Co site)", "r²SCAN": 2.3, "PBEsol": 2.49, "RPBE": 2.29, "optB86b-vdW": 2.32}, {"member": "NiSi (Ni site)", "r²SCAN": 1.77, "PBEsol": 1.76, "RPBE": 1.6, "optB86b-vdW": 1.62}, {"member": "NiSi₂ (Ni site)", "r²SCAN": 2.78, "PBEsol": 2.61, "RPBE": 2.42, "optB86b-vdW": 2.35}, {"member": "Ni₂Si (Ni site)", "r²SCAN": 0.36, "PBEsol": 0.45, "RPBE": 0.35, "optB86b-vdW": 0.36}, {"member": "Ni₃Si (Ni site)", "r²SCAN": 0.35, "PBEsol": 0.4, "RPBE": 0.27, "optB86b-vdW": 0.28}, {"member": "ZrSi₂ (Zr site)", "r²SCAN": 2.46, "PBEsol": 2.5, "RPBE": 2.29, "optB86b-vdW": 2.36}, {"member": "NbSi₂ (Nb site)", "r²SCAN": 2.68, "PBEsol": 2.51, "RPBE": 2.41, "optB86b-vdW": 2.37}, {"member": "MoSi₂ (Mo site)", "note": "Its own record lists a doubt.", "r²SCAN": 2.93, "PBEsol": 2.72, "RPBE": 2.59, "optB86b-vdW": 2.56}, {"member": "Mo₃Si (Mo site)", "r²SCAN": 1.21, "PBEsol": 1.24, "RPBE": 1.12, "optB86b-vdW": 1.14}, {"member": "CsCl-type RuSi (Ru site)", "r²SCAN": 1.79, "PBEsol": 1.69, "RPBE": 1.63, "optB86b-vdW": 1.59}, {"member": "RhSi (Rh site)", "r²SCAN": 1.68, "PBEsol": 1.65, "RPBE": 1.55, "optB86b-vdW": 1.49}, {"member": "Pd₂Si (Pd site)", "r²SCAN": -0.05, "PBEsol": 0.03, "RPBE": -0.07, "optB86b-vdW": -0.01}, {"member": "TaSi₂ (Ta site)", "r²SCAN": 2.29, "PBEsol": 2.13, "RPBE": 2.0, "optB86b-vdW": 1.99}, {"member": "WSi₂ (W site)", "note": "Its own record lists a doubt.", "r²SCAN": 2.34, "PBEsol": 2.16, "RPBE": 2.0, "optB86b-vdW": 1.99}, {"member": "IrSi (Ir site)", "r²SCAN": 0.49, "PBEsol": 0.52, "RPBE": 0.42, "optB86b-vdW": 0.34}]}, {"quantity": "the migration barrier of the guest and a vacancy as a pair, along the easiest direction, in eV", "methods_and_checks": ["Calculated in the DFT code at 0 K, at r²SCAN's structures, which began from a learned potential's search. The other methods are single points. In compounds, activation energies were on average 51% off the measured ones, and 9 of 10 were too high. That misses our mark for the values."], "members": [{"member": "Ti₅Si₃ (Ti site)", "r²SCAN": 2.59, "PBEsol": 2.51, "RPBE": 2.4, "optB86b-vdW": 2.43}, {"member": "Ni₂Si (Ni site)", "r²SCAN": 1.41, "PBEsol": 1.43, "RPBE": 1.22, "optB86b-vdW": 1.32}, {"member": "Ni₃Si (Ni site)", "note": "A host atom's hop limits the path, and atoms can take wrong sites well under its top. Cycles with two host atoms on wrong sites weren't tried, so the barrier is an upper bound. Its own record lists a doubt.", "r²SCAN": 1.07, "PBEsol": 1.03, "RPBE": 0.85, "optB86b-vdW": 0.91}, {"member": "Mo₃Si (Mo site)", "r²SCAN": 2.45, "PBEsol": 2.42, "RPBE": 2.24, "optB86b-vdW": 2.27}, {"member": "CsCl-type RuSi (Ru site)", "note": "A host atom's hop limits the path, and atoms can take wrong sites well under its top. Cycles with two host atoms on wrong sites weren't tried, so the barrier is an upper bound. Its own record lists a doubt.", "r²SCAN": 3.99, "PBEsol": 3.82, "RPBE": 3.43, "optB86b-vdW": 3.6}, {"member": "Pd₂Si (Pd site)", "note": "Its own record lists a doubt.", "r²SCAN": 1.15, "PBEsol": 1.49, "RPBE": 1.05, "optB86b-vdW": 1.31}], "agreement": {"margin": 0.05, "all methods": {"on_each_member's_sign": {"agree": 6, "disagree": 0}, "on_each_pair's_order": {"agree": 14, "disagree": 1}}, "PBEsol against r²SCAN": {"on_each_member's_sign": {"agree": 6, "disagree": 0}, "on_each_pair's_order": {"agree": 14, "disagree": 1}, "mean_difference": 0.00667, "mean_absolute_difference_as_percent_of_the_mean_size": 5.4, "mean_absolute_difference_in_changes_between_members_as_percent_of_their_mean_size": 14.3}, "RPBE against r²SCAN": {"on_each_member's_sign": {"agree": 6, "disagree": 0}, "on_each_pair's_order": {"agree": 15, "disagree": 0}, "mean_difference": -0.245, "mean_absolute_difference_as_percent_of_the_mean_size": 11.6, "mean_absolute_difference_in_changes_between_members_as_percent_of_their_mean_size": 12.1}, "optB86b-vdW against r²SCAN": {"on_each_member's_sign": {"agree": 6, "disagree": 0}, "on_each_pair's_order": {"agree": 14, "disagree": 0, "too_close_to_tell": 1}, "mean_difference": -0.137, "mean_absolute_difference_as_percent_of_the_mean_size": 9.0, "mean_absolute_difference_in_changes_between_members_as_percent_of_their_mean_size": 15.1}}}, {"quantity": "the activation energy at a fixed concentration of vacancies, in eV", "methods_and_checks": ["Calculated in the DFT code at 0 K, at r²SCAN's structures, which began from a learned potential's search. The other methods are single points. In compounds, activation energies were on average 51% off the measured ones, and 9 of 10 were too high. That misses our mark for the values."], "members": [{"member": "Ti₅Si₃ (Ti site)", "r²SCAN": 2.48, "PBEsol": 2.43, "RPBE": 2.32, "optB86b-vdW": 2.35}, {"member": "Ni₂Si (Ni site)", "r²SCAN": 1.28, "PBEsol": 1.31, "RPBE": 1.11, "optB86b-vdW": 1.2}, {"member": "Ni₃Si (Ni site)", "note": "A host atom's hop limits the path, and atoms can take wrong sites well under its top. Cycles with two host atoms on wrong sites weren't tried, so the barrier is an upper bound. Its own record lists a doubt.", "r²SCAN": 1.02, "PBEsol": 0.99, "RPBE": 0.8, "optB86b-vdW": 0.87}, {"member": "Mo₃Si (Mo site)", "r²SCAN": 2.28, "PBEsol": 2.23, "RPBE": 2.06, "optB86b-vdW": 2.11}, {"member": "CsCl-type RuSi (Ru site)", "note": "A host atom's hop limits the path, and atoms can take wrong sites well under its top. Cycles with two host atoms on wrong sites weren't tried, so the barrier is an upper bound. Its own record lists a doubt.", "r²SCAN": 3.87, "PBEsol": 3.72, "RPBE": 3.33, "optB86b-vdW": 3.5}, {"member": "Pd₂Si (Pd site)", "note": "Its own record lists a doubt.", "r²SCAN": 1.12, "PBEsol": 1.42, "RPBE": 1.03, "optB86b-vdW": 1.2}], "agreement": {"margin": 0.05, "all methods": {"on_each_member's_sign": {"agree": 6, "disagree": 0}, "on_each_pair's_order": {"agree": 14, "disagree": 1}}, "PBEsol against r²SCAN": {"on_each_member's_sign": {"agree": 6, "disagree": 0}, "on_each_pair's_order": {"agree": 14, "disagree": 1}, "mean_difference": 0.00833, "mean_absolute_difference_as_percent_of_the_mean_size": 5.1, "mean_absolute_difference_in_changes_between_members_as_percent_of_their_mean_size": 13.0}, "RPBE against r²SCAN": {"on_each_member's_sign": {"agree": 6, "disagree": 0}, "on_each_pair's_order": {"agree": 15, "disagree": 0}, "mean_difference": -0.233, "mean_absolute_difference_as_percent_of_the_mean_size": 11.6, "mean_absolute_difference_in_changes_between_members_as_percent_of_their_mean_size": 12.8}, "optB86b-vdW against r²SCAN": {"on_each_member's_sign": {"agree": 6, "disagree": 0}, "on_each_pair's_order": {"agree": 14, "disagree": 0, "too_close_to_tell": 1}, "mean_difference": -0.137, "mean_absolute_difference_as_percent_of_the_mean_size": 8.1, "mean_absolute_difference_in_changes_between_members_as_percent_of_their_mean_size": 13.1}}}, {"quantity": "the binding energy of the lowest pair of the guest and a vacancy, positive where they attract, in eV", "methods_and_checks": ["Calculated in the DFT code at 0 K, at r²SCAN's structures, which began from a learned potential's search. The other methods are single points. In compounds, activation energies were on average 51% off the measured ones, and 9 of 10 were too high. That misses our mark for the values."], "members": [{"member": "Ti₅Si₃ (Ti site)", "r²SCAN": 0.11, "PBEsol": 0.07, "RPBE": 0.08, "optB86b-vdW": 0.08}, {"member": "Ni₂Si (Ni site)", "r²SCAN": 0.13, "PBEsol": 0.11, "RPBE": 0.12, "optB86b-vdW": 0.11}, {"member": "Ni₃Si (Ni site)", "note": "A host atom's hop limits the path, and atoms can take wrong sites well under its top. Cycles with two host atoms on wrong sites weren't tried, so the barrier is an upper bound. Its own record lists a doubt.", "r²SCAN": 0.05, "PBEsol": 0.04, "RPBE": 0.05, "optB86b-vdW": 0.04}, {"member": "Mo₃Si (Mo site)", "r²SCAN": 0.17, "PBEsol": 0.19, "RPBE": 0.18, "optB86b-vdW": 0.16}, {"member": "CsCl-type RuSi (Ru site)", "note": "A host atom's hop limits the path, and atoms can take wrong sites well under its top. Cycles with two host atoms on wrong sites weren't tried, so the barrier is an upper bound. Its own record lists a doubt.", "r²SCAN": 0.12, "PBEsol": 0.11, "RPBE": 0.09, "optB86b-vdW": 0.1}, {"member": "Pd₂Si (Pd site)", "note": "Its own record lists a doubt.", "r²SCAN": 0.03, "PBEsol": 0.07, "RPBE": 0.02, "optB86b-vdW": 0.11}], "agreement": {"margin": 0.05, "all methods": {"on_each_member's_sign": {"agree": 4, "disagree": 0, "too_close_to_tell": 2}, "on_each_pair's_order": {"agree": 3, "disagree": 0, "too_close_to_tell": 12}}, "PBEsol against r²SCAN": {"on_each_member's_sign": {"agree": 4, "disagree": 0, "too_close_to_tell": 2}, "on_each_pair's_order": {"agree": 5, "disagree": 0, "too_close_to_tell": 10}, "mean_difference": -0.00333, "mean_absolute_difference_as_percent_of_the_mean_size": 23.0, "mean_absolute_difference_in_changes_between_members_as_percent_of_their_mean_size": 54.7}, "RPBE against r²SCAN": {"on_each_member's_sign": {"agree": 4, "disagree": 0, "too_close_to_tell": 2}, "on_each_pair's_order": {"agree": 7, "disagree": 0, "too_close_to_tell": 8}, "mean_difference": -0.0117, "mean_absolute_difference_as_percent_of_the_mean_size": 14.8, "mean_absolute_difference_in_changes_between_members_as_percent_of_their_mean_size": 30.5}, "optB86b-vdW against r²SCAN": {"on_each_member's_sign": {"agree": 4, "disagree": 0, "too_close_to_tell": 2}, "on_each_pair's_order": {"agree": 4, "disagree": 0, "too_close_to_tell": 11}, "mean_difference": -0.00167, "mean_absolute_difference_as_percent_of_the_mean_size": 27.9, "mean_absolute_difference_in_changes_between_members_as_percent_of_their_mean_size": 62.1}}}]}